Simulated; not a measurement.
{"formula": "PbSO4", "space_group": "Pnma", "property": "dielectric response", "method": {"name": "r²SCAN perturbation theory, at 0 K", "program": "dft", "known_error": "In our tests of r²SCAN on salts of Pb or Bi, without spin–orbit coupling, no electronic permittivity under 10 was compared with a measurement."}, "notes": ["The indices and the reflectance, at normal incidence, hold well below the gap and above the vibrations, and the polarisability is by Clausius and Mossotti's relation. A single permittivity is a mean over directions, and the single index and the reflectance follow from the mean electronic permittivity. The principal indices are listed lowest first, and the birefringence is their spread.", "Tensors have x along a and y in the plane of a and b, and a Born tensor is that of the atom at its site's listed position, with a row for each direction of the field. An element's sites are numbered in the structure's order.", "The listed frequencies are harmonic, at Γ and transverse, with each degenerate set given once, and a negative one is imaginary. Stability away from Γ wasn't calculated.", "The remaining notes are on the crystal's structure and ground state.", "The gap in r²SCAN is typically 20 to 30% too narrow, by our tests.", "With spin–orbit coupling a gap in r²SCAN is usually too narrow, so it needn't be nearer the real one than the gap without."], "caution": "Some of these results are doubtful; see the notes after them.", "values": {"static_permittivity": null, "electronic_permittivity": 3.33, "ionic_permittivity": null, "refractive_index": 1.82, "principal_refractive_indices": [1.804, 1.832, 1.835], "birefringence": 0.031, "reflectance_below_the_gap": 0.085, "electronic_polarisability_Å3_per_formula_unit": 9.14, "static_permittivity_tensor": null, "electronic_permittivity_tensor": [[3.36, 0, 0], [0, 3.37, 0], [0, 0, 3.25]], "born_charges_e": [{"site": "Pb", "mean": 3.43, "tensor": [[3.43, 0, 0.13], [0, 3.62, 0], [0.19, 0, 3.25]]}, {"site": "S", "mean": 3.89, "tensor": [[4.27, 0, -0.45], [0, 3.82, 0], [0.38, 0, 3.57]]}, {"site": "O1", "mean": -1.71, "tensor": [[-3.37, 0, 0.51], [0, -0.8, 0], [0.32, 0, -0.97]]}, {"site": "O2", "mean": -1.76, "tensor": [[-0.92, 0, 0.2], [0, -1.99, 0], [-0.03, 0, -2.36]]}, {"site": "O3", "mean": -1.93, "tensor": [[-1.71, -0.45, 0.21], [-0.39, -2.33, 0.65], [0.27, 0.6, -1.75]]}], "infrared_active_frequencies_cm-1": [-29, 13, 62, 80, 82, 95, 110, 117, 138, 158, 183, 426, 437, 441, 585, 589, 596, 613, 624, 974, 979, 1003, 1079, 1094, 1154, 1159], "permittivity_that_each_adds": null, "other_optical_frequencies_cm-1": [-22, 26, 30, 34, 34, 37, 41, 58, 67, 76, 83, 87, 94, 96, 100, 103, 106, 125, 138, 140, 142, 196, 424, 427, 442, 445, 446, 585, 586, 598, 599, 600, 611, 619, 975, 979, 1004, 1017, 1017, 1081, 1084, 1148, 1247], "highest_polar_longitudinal_frequency_cm-1": 1247}, "measured": ["Measured: highest zone-centre phonon 1157 cm⁻¹ (Raman).", "Measured: refractive index 1.8823 (anglesite, at 589 nm, anisotropic crystal).", "Measured: refractive index 1.89 (anglesite, at 589 nm).", "Measured: refractive index 1.88 (anglesite, at 589 nm, single value).", "Measured: size of the birefringence 0.017 (anglesite, single crystal, at 589 nm).", "Measured: size of the birefringence 0.017 (anglesite, at 589 nm, gamma minus alpha)."], "structure": {"cell": {"a": 14.189, "b": 5.238, "c": 4.716}, "sites": [["Pb", "4c", 0.1005, 0.25, 0.2044], ["S", "4c", 0.3651, 0.25, 0.1637], ["O", "4c", 0.27, 0.25, 0.2838], ["O", "4c", 0.3646, 0.25, 0.8505], ["O", "8d", 0.0817, 0.5188, 0.76]], "relaxed_in": "r²SCAN", "starting_structure": "a calculated one from the Materials Project"}, "ground_state": {"method": "r²SCAN", "program": "dft", "energy_above_hull_meV_per_atom": 33, "magnetic_order": "none"}, "notes_on_the_results": {"notes": ["Light that passes straight through the layers has indices of 1.804 and 1.835, which differ by 0.031.", "The static permittivity is too unsure to count as a result. A polar vibration, at 29i cm⁻¹, is too near zero to tell whether the crystal would distort, since for such a vibration a real frequency under 32 cm⁻¹ can't be told from an imaginary one. From the electrons and the real vibrations alone, the static permittivity would be 14.2 along a, 40.9 along b and 14.7 along c, with a mean of 23.3. That leaves out a polar vibration that came out imaginary or at zero, so a real crystal's value may be far higher for a field along that vibration's dipole.", "The lowest optical vibration's kinetic energy is 99% O, and the highest one's 57% O and 43% S.", "By site, the lowest vibration's kinetic energy is 70% O3 and 29% O1.", "The structure's symmetry forbids piezoelectricity.", "The remaining notes are on the crystal's structure and ground state.", "The crystal's relaxation moved far from the starting structure.", "The crystal lies 33 meV per atom above another structure of this formula, a measured one (COD 9015524) in space group Pnma too but with its atoms arranged differently."]}, "run_times": {"this_property": ["r²SCAN DFPT Γ-point phonons, permittivity and Born charges with their ground state (24 atoms, 32 k-points, further k-points of its own for the field's response): 55 s on 16 vCPUs (AMD EPYC)."]}}